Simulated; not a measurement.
{"formula": "Cu2SbCl6", "space_group": "C2", "property": "magnetic ground state among collinear orders", "method": {"name": "r²SCAN+U+rVV10 (U = 3 eV on Cu)", "program": "dft", "known_error": "It can choose the wrong order, or give one to a crystal that really has none, and on three antiferromagnets of divalent Cu in our tests, r²SCAN with a U made the strongest coupling 1.3 to 1.9 times the measured one. Its competing phases and elements may have used any of our builds. Put on one zero, their energies agreed within 0.13 meV per atom in nine of ten, but about one magnetic run in fifty ended in another state."}, "notes": ["The moments are spins alone, and a site's is that within a sphere whose radius is about 0.4 of its atom's shortest bond.", "A label such as Cu1 counts that element's sites, in the structure's order.", "The values with spin–orbit coupling rest on a further run, with no atom moved and the spins started along c. All the others leave it out.", "In our tests on five chlorides and bromides, the gap in r²SCAN with a U was up to 1.5 eV too narrow."], "caution": "Some of these results are doubtful; see the notes after them.", "values": {"magnetic_order": "ferromagnetic", "kind_of_order_is_decided_in_this_method": false, "net_moment_μB_per_formula_unit": 1.0, "magnetisation_T": 0.053, "site_moments_μB": {"Cu1": 0.36, "Cu2": 0.29, "Cl4": 0.09, "Cl5": 0.1}, "with_spin_orbit": {"sizes_of_spin_moments_μB": {"Cu": 0.32}, "net_spin_moment_μB_per_formula_unit": 0.99}, "without_it_on_the_same_k_points": {"sizes_of_spin_moments_μB": {"Cu": 0.32}, "net_spin_moment_μB_per_formula_unit": 1.0}, "list_of_orders_from_another_structure_or_filling": [{"order": "spins opposed in half of the Cu–Cu pairs at 3.59 Å, half at 4.19 Å and none at 4.89 Å", "energy_meV_per_magnetic_atom": -16.0}, {"order": "parallel spins", "energy_meV_per_magnetic_atom": 0}, {"order": "spins opposed in none of the Cu–Cu pairs at 3.59 Å, none at 4.19 Å and all at 4.89 Å", "energy_meV_per_magnetic_atom": 0.7}, {"order": "spins opposed in none of the Cu–Cu pairs at 3.59 Å, all at 4.19 Å and none at 4.89 Å", "energy_meV_per_magnetic_atom": 1.8}, {"order": "spins opposed in all of the Cu–Cu pairs at 3.59 Å, none at 4.19 Å and all at 4.89 Å (0.2 μB on Cu)", "energy_meV_per_magnetic_atom": 30}]}, "structure": {"cell": {"a": 12.167, "b": 11.275, "c": 6.555, "beta": 100.55}, "sites": [["Cu", "4c", 0.1645, 0, 0.1021], ["Cu", "4c", 0.184, 0.871, 0.5742], ["Sb", "2a", 0, 0.325, 0], ["Sb", "2b", 0, 0.5545, 0.5], ["Cl", "4c", 0.1177, 0.6993, 0.3637], ["Cl", "4c", 0.1214, 0.1752, 0.8897], ["Cl", "4c", 0.1238, 0.3376, 0.3818], ["Cl", "4c", 0.1262, 0.8554, 0.876], ["Cl", "4c", 0.1289, 0.0361, 0.4087], ["Cl", "4c", 0.1364, 0.5288, 0.8668]], "relaxed_in": "r²SCAN+U+rVV10 (U = 3 eV on Cu)", "starting_structure": "a calculated one from the Alexandria database"}, "ground_state": {"method": "r²SCAN+U+rVV10", "program": "dft", "energy_above_hull_meV_per_atom": 80}, "notes_on_the_results": {"notes": ["By their coarse meshes of k-points, the list's energies can be several meV off.", "The runs in the list of orders had another structure, spin state or filling of the orbitals than the ground state, so their energies don't measure the coupling of its spins.", "The crystal's relaxation began in space group C2/c with 18 atoms in the primitive cell, and didn't keep that symmetry.", "The magnetic order is undecided, since the lowest states are too close to rank with confidence. One of them has opposed spins and no net moment, and the values are for another.", "This is the lowest state found from 24 collinear starts. The list's distances and energies, per Cu, are from rougher runs with fewer k-points, on one structure from earlier in the search, far from the final one. With the two compared states relaxed and with the full k-points, the best other state (spins opposed in none of the pairs at 3.59 Å, all at 4.19 Å and all at 4.89 Å) lies 0.4 meV per Cu higher. The gap depends on the order: in r²SCAN+U+rVV10 and on the same k-points, another state, with opposed spins and no net moment, has a gap that is 0.06 eV wider. The list leaves out further states, from +33 up.", "Parallel spins gain 36 meV per Cu by a distortion that changes the crystal's symmetry, to which an opposed order led, and the comparison allows for that.", "The electrons with a U may settle in several states, and this is the lowest that a search found in this cell."]}}